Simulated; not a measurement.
{"formula": "CdSe", "space_group": "P6_3mc", "property": "the gap, split-off energies, and Rashba and valley splittings of an insulator", "method": {"name": "a study of the band edges with spin–orbit coupling, starting from the crystal as relaxed in r²SCAN+rVV10", "program": "dft", "settings": {"functional": "r2SCAN"}, "run_in": "r²SCAN with spin–orbit coupling", "as_run": ["The DFT code calculated the crystal again in r²SCAN with spin–orbit coupling, self-consistently and with no atom moved."], "in_general": "The DFT code finds the band edges self-consistently with spin–orbit coupling, on the ground state's structure. A Rashba or other linear coefficient is half the slope at which the spins' branches part, from where time reversal joins them. In r²SCAN, split-off energies lie typically 5% under the measurements in Carrier and Wei (arXiv:cond-mat/0403409). One giant Rashba splitting matches Sakano's photoemission (arXiv:1205.3005). The gaps are too narrow. The DFT code gives the levels and spins. Our own scripts take their differences and slopes, and take the crystal field out of a split-off energy by Hopfield's model."}, "notes": ["The DFT code calculated the crystal again in r²SCAN with spin–orbit coupling, self-consistently and with no atom moved."], "values": {"band_gap_with_spin–orbit_coupling_in_r²SCAN_in_eV": 1.03, "split-off_energy_of_the_valence_edge_in_r²SCAN_in_eV": 0.354, "spin_splitting_at_the_valence_edge_in_r²SCAN_in_meV": 0, "linear_coefficient_of_the_valence_edge's_spin_splitting_in_r²SCAN_in_eV_Å": 0.0, "share_of_Rashba's_pattern_in_the_valence_edge's_spins_in_r²SCAN_in_%": 0, "share_of_the_valence_edge's_spins_on_one_axis_in_r²SCAN_in_%": null, "overall_share_of_the_valence_edge's_spins_on_one_axis_in_r²SCAN_in_%": null, "split-off_energy_of_the_conduction_edge_in_r²SCAN_in_eV": null, "spin_splitting_at_the_conduction_edge_in_r²SCAN_in_meV": 0, "linear_coefficient_of_the_conduction_edge's_spin_splitting_in_r²SCAN_in_eV_Å": 0.06, "share_of_Rashba's_pattern_in_the_conduction_edge's_spins_in_r²SCAN_in_%": 100, "share_of_the_conduction_edge's_spins_on_one_axis_in_r²SCAN_in_%": 50, "overall_share_of_the_conduction_edge's_spins_on_one_axis_in_r²SCAN_in_%": 50, "valley_splitting_of_the_valence_edge_in_r²SCAN_in_meV": 0}, "structure": {"cell": {"a": 4.317, "c": 7.041}, "sites": [["Cd", "2b", "1/3", "2/3", 0], ["Se", "2b", "1/3", "2/3", 0.3759]], "relaxed_in": "r²SCAN+rVV10", "starting_structure": "a measured one from the Crystallography Open Database"}, "notes_on_the_results": {"notes": ["Band gap with the coupling: 1.03 eV, direct, at Γ, against 1.14 eV without it.", "Without the coupling, the valence edge at Γ has three levels within 46 meV. With it, the second pair of levels there lies 27 meV lower than the first, and the third 370 meV lower. That fits one threefold level which the crystal field has split, with a split-off energy of 354 meV, though the levels' orbitals weren't examined.", "Without the coupling, the conduction edge isn't a threefold level that lies clear of the other bands, so it gets no split-off energy.", "Spins at the valence edge: the band's two branches lie within 1 meV of each other. Near Γ they have no splitting that is linear in k, or one with a coefficient under 0.05 eV Å.", "Spins at the conduction edge: the band's two branches lie within 1 meV of each other. Near Γ they part by 2αk, with a linear coefficient α of 0.06 eV Å across [0 0 1] and next to nothing along it. The spins circle round the point at right angles to k, in Rashba's pattern. Their component along any one axis makes up at most 50% of their squared length, with each direction of k weighted by its splitting squared. By the same measure, Rashba's pattern makes up 100%."]}, "run_times": {"this_calculation": ["r²SCAN single point, 2 runs (4 atoms): 3 s (108 k-points) and 7 s (486 k-points) on 4 vCPUs (Intel Xeon).", "r²SCAN single point with band energies, 2 runs (4 atoms, 108 k-points): 3 s (bands at 3 k-points) and 8 s (bands at 64 k-points) on 4 vCPUs (Intel Xeon).", "r²SCAN+SOC single point with band energies (4 atoms, 108 k-points, with a search for the band edges over many further k-points): 92 s on 16 vCPUs (Intel Xeon).", "Together these used 26 vCPU-minutes."]}}